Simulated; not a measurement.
{"formula": "MnPSe3", "space_group": "R-3", "property": "relaxed structure and ground state", "method": {"name": "r²SCAN+rVV10", "program": "dft", "in_general": "The crystal is relaxed with density functional theory in a plane-wave PAW code, using r²SCAN+rVV10, with spin. That is r²SCAN, a meta-GGA functional, with the nonlocal rVV10 term for dispersion forces. DFT starts from a learned potential's guess (PET-MAD or PET-OMat) where that lies near the starting structure, and from the starting structure too where the guess goes far. A few collinear magnetic orders are tried wherever a moment survives, and the relaxation keeps the starting symmetry unless such an order lowers it. All this is at 0 K, for perfectly ordered crystals, without zero-point energy, spin–orbit coupling or a Hubbard U."}, "structure": {"cell": {"a": 6.354, "c": 20.072}, "sites": [["Mn", "6c", 0, 0, 0.1675], ["P", "6c", 0, 0, 0.4446], ["Se", "18f", -0.0009, 0.3351, 0.2512]], "relaxed_in": "r²SCAN+rVV10", "starting_structure": "a calculated one from the Materials Project", "before_relaxation": {"space_group": "R-3", "cell": {"a": 6.4, "c": 20.716}, "sites": [["Mn", "6c", 0, 0, 0.1676], ["P", "6c", 0, 0, 0.4464], ["Se", "18f", 0.0017, 0.3378, 0.2488]]}}, "values": {"volume_Å3_per_atom": 23.39, "density_g_per_cm3": 4.58, "formation_energy_eV_per_atom": -0.505, "cohesive_energy_eV_per_atom": 3.53, "band_gap_eV": 1.58, "least_direct_gap_eV": 1.65, "magnetic_order": "antiferromagnetic", "net_spin_moment_μB_per_formula_unit": 0.0, "largest_atomic_spin_moment_μB": 4.38}, "notes_on_the_results": {"notes": ["Relaxed MnPSe₃: space group R-3, 10 atoms in the primitive cell, 23.39 Å³ per atom, 4.58 g/cm³", "Neighbours: Mn has 6 Se (3 at 2.71 and 3 at 2.72 Å) [MnSe₆ octahedron, angles 84 to 95°]. P has 3 Se at 2.19 Å and 1 P at 2.22 Å. Se has 1 P at 2.19 Å and 2 Mn at 2.71 and 2.72 Å. The shortest Mn–Mn distance is 3.67 Å.", "The strongest bonds, judged by their lengths, form layers, and the shortest contact between those is Se–Se at 3.91 Å.", "Formation energy: −0.505 eV per atom, from antiferromagnetic δ-Mn (space group Im-3m, lower in r²SCAN+rVV10 than its usual form), black P (space group Cmce; measured enthalpies usually start from red P or else from white P, which lies higher) and trigonal Se (space group P3_121).", "Magnetism: antiferromagnetic, with no net moment. Spins are opposed in all of the Mn–Mn pairs at 3.67 Å. The spins form alternating (101) layers, 1.8 to 3.5 Å apart. The moments within atomic spheres, whose radii are about 0.4 of each atom's shortest bond and so grow with it, are Mn ±4.38 μB.", "This is the lowest state found from eight collinear starts. On the structure relaxed from parallel spins, rougher runs with fewer k-points give the states these energies in meV per Mn, by the share of Mn–Mn pairs that are opposed: this order (all at 3.68 Å and all at 6.74 Å), −45; all at 3.68 Å and none at 6.74 Å, −44; 1/3 at 3.68 Å and all at 6.74 Å, −30; 1/3 at 3.68 Å and none at 6.74 Å, −30; parallel, 0. With each relaxed and with the full k-points, this state lies 45 meV per Mn below parallel spins. The list leaves out further states, from −23 up.", "Band gap (r²SCAN+rVV10): 1.58 eV, indirect, from a point near k = (0.31, −0.16, 0.21) to a point near k = (0.33, 0.33, 0.1). The least direct gap is 1.65 eV, at a point near k = (0.65, −0.32, 0.59). Here k is in the reciprocal axes of the conventional cell."]}, "run_times": {"this_calculation": ["r²SCAN+rVV10 single point, 3 runs (10 atoms, spin-polarised): from 6 s (4×4×4 k-mesh, light settings) to 10 s (50 k-points) on 4 vCPUs (AMD EPYC), summing to 24 s.", "r²SCAN+rVV10 single point, 7 runs (spin-polarised): from 6 s (10 atoms, 200 k-points) to 14 s (20 atoms, 32 k-points, light settings) on 16 vCPUs, summing to 64 s.", "r²SCAN+rVV10 relaxation, 5 runs (10 atoms, spin-polarised): from 8 s (98 k-points, 2 steps) to 15 s (81 k-points, 8 steps) on 16 vCPUs (AMD EPYC), summing to 60 s.", "r²SCAN+rVV10 single point with band energies, 3 runs (10 atoms, 196 k-points, spin-polarised): from 14 s to 22 s (both of those: bands at 45 k-points) on 16 vCPUs (AMD EPYC), summing to 58 s.", "Together these used 50 vCPU-minutes."]}}